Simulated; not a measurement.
{"formula": "Li3HfV2Se6", "space_group": "C2/m", "property": "refractive index and optical absorption", "method": {"name": "r²SCAN by independent particles, moved to HSE06's gap, without excitons, local fields, phonons or spin–orbit coupling", "program": "dft", "known_error": "We have no test on magnets, and in our tests on 54 other crystals with direct gaps over 1.2 eV, it missed the refractive index measured below the gap by 3% on average."}, "notes": ["HSE06 can open a false gap in a magnetic chalcogenide, pnictide or intermetallic compound of V, Cr, Fe, Co or Ni that is really a metal, or make a real gap far too wide: in one of our tests three times the measured one.", "The onsets share the error of HSE06's gap. In our tests on 44 magnetic insulators of 3d metals, HSE06 missed the measured gap, mostly an edge of absorption, by 0.7 eV on average, and was usually too wide.", "The remaining notes are on the crystal's structure and ground state.", "r²SCAN can choose the wrong magnetic order, or give one to a crystal that really has none."], "caution": "Some of these results are doubtful; see the notes after them.", "values": {"refractive_index_at_long_wavelengths": 2.9, "electronic_permittivity": 8.49, "refractive_index_at_589_nm": 2.83, "refractive_index_at_589_nm_by_polarisation": {"at 30° from a": 2.64, "at 30° from c": 2.72, "at 28° from b": 3.14}, "birefringence_at_long_wavelengths": 0.686, "birefringence_at_589_nm": 0.495, "abbe_number": null, "onset_of_direct_absorption_at_1_per_μm_eV": 1.21, "onset_above_band_gap_eV": 0.03, "onset_of_direct_absorption_at_10_per_μm_eV": 1.38, "direct_absorption_at_589_nm_per_μm": 0.64, "efficiency_of_an_ideal_solar_cell_0.5_μm_thick_by_direct_absorption_percent": 27.5}, "structure": {"cell": {"a": 6.429, "b": 11.274, "c": 6.772, "beta": 108.53}, "sites": [["Li", "2a", 0, 0, 0], ["Li", "4g", 0, 0.3382, 0], ["Hf", "2d", 0, 0.5, 0.5], ["V", "4h", 0, 0.1729, 0.5], ["Se", "4i", 0.2366, 0, 0.7319], ["Se", "8j", 0.2499, 0.3318, 0.7391]], "relaxed_in": "r²SCAN", "starting_structure": "a calculated one from the Alexandria database"}, "ground_state": {"method": "r²SCAN", "program": "dft", "energy_above_hull_meV_per_atom": 1, "magnetic_order": "antiferromagnetic"}, "notes_on_the_results": {"notes": ["Every transition is moved up by 0.78 eV, which makes the least direct gap 1.20 eV, as in HSE06. The band gap in HSE06 is 1.18 eV, and without phonons nothing is absorbed between the two. The spectrum's run in the DFT code moved the transitions up by 0.58 eV, and our own script moved them from there to HSE06's direct gap, keeping their dipoles and finding the change in ε₁ by the Kramers–Kronig relation.", "The transition across r²SCAN's least direct gap is weak: its Kane energy 2|p|²/m is 0.02 eV, as a mean over polarisations. The first transition at that point whose mean Kane energy is 1 eV or more lies 1.76 eV higher.", "The polarisations' onsets lie close together: their spread, from where one reaches 1 per μm to where all do, is 0.08 eV.", "Up to 8 eV, the mean ε₂, smoothed by 0.1 eV, has 5 peaks, of which the lowest in energy and the most prominent are 5.3 at 1.5 eV, 6.0 at 3.0 eV, 9.2 at 5.4 eV and 7.5 at 7.7 eV.", "Light of 589 nm lies above the direct gap, so the index there is the real part of a complex one, which we haven't tested and which can change fast with the wavelength. The mean index rises by 0.9331 from 656 to 486 nm, for an Abbe number of 2.0, which doesn't count, since the crystal absorbs at or near those wavelengths.", "The mean indices, the absorption, its onsets and the efficiency are from n and k averaged over the three principal polarisations, whose permittivities are the eigenvalues of the complex tensor. The electronic permittivity is the mean of those eigenvalues in the static limit, and so needn't be the mean index squared. At 589 nm the three polarisations have indices of 2.64, 2.72 and 3.14, and coefficients 4πk/λ of 0.75, 0.52 and 0.64 per μm. Where the polarisations differ much, a real film or powder can be far from their mean, depending on its grains' size and orientation.", "Sunlight (AM1.5G) offers 40.9 mA/cm² above the band gap of 1.18 eV, of which a film 500 nm thick on a mirror, with no reflection at its front, absorbs 33.9. With only the radiative loss of a perfect absorber with that gap, a film's efficiency would be 27.5%. That is as uncertain as the absorption near the edge.", "The shift exceeds the gap that it corrects, so the strength of the absorption near the edge is uncertain. Where that absorption is strong, the index is uncertain too, even at long wavelengths. In a magnet one shift for all transitions is crude, and those within an ion's own shell, which colour many such crystals, are missing. Its magnetic order, with its orbitals, has less symmetry than the given structure, and so adds to any difference between polarisations. Domains, or warmth, would average that part out.", "The HSE06 gap to which the spectrum is moved is itself unsure. Another state of the electrons lies only 0.7 meV per atom above the one that is taken, and has a gap of about 1.0 eV, so the shift hangs on a very small difference in energy.", "The remaining notes are on the crystal's structure and ground state.", "In its magnetic order, a distortion strains the crystal by up to 0.7% and shifts atoms by up to 0.10 Å, which is averaged out in the structure that is given.", "Without a U, the gap in r²SCAN of a compound with moments on an open d shell can be several times too narrow."]}, "run_times": {"this_property": ["HSE06 single point with band energies, 2 runs (24 atoms, 18 k-points, bands at 6 k-points, spin-polarised): 2.5 to 4.7 min each on 16 vCPUs (Intel Xeon).", "PBEsol+U single point, 2 runs (24 atoms, 8 k-points, spin-polarised): 35 to 37 s each on 4 vCPUs (Intel Xeon).", "PBEsol+U search for the lowest filling of the orbitals (24 atoms, 8 k-points, spin-polarised, light settings): 15 min on 4 vCPUs (Intel Xeon).", "r²SCAN single point with independent-particle optics (24 atoms, 96 k-points, 277 bands, k·p interpolation between the k-points, spin-polarised): 3.1 min on 16 vCPUs (Intel Xeon).", "r²SCAN single point with independent-particle optics (24 atoms, 96 k-points, 1 k-point for the optics, 59 empty bands, spin-polarised): 2.1 min on 16 vCPUs (Intel Xeon).", "Together these used 4.4 vCPU-hours.", "Of these, the runs added for an absorption spectrum (methods run: r²SCAN) used 85 vCPU-minutes.", "A calculation may also rest on runs that weren't added for it."]}}